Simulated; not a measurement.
{"reaction": "GeCl2(thf) → GeCl2 + THF", "what": "Loss of thf from dichloro(tetrahydrofuran)germanium as a neutral molecule, in the gas", "ligands": {"thf": "tetrahydrofuran"}, "about": "Each species is calculated as one uncharged molecule in vacuum, in its lowest form found, whatever its form in a real solid, liquid or vapour. Molecules are chosen to fill series, and some have never been made.", "series": ["Loss of thf from MCl2(thf) as a neutral molecule, in the gas", "Loss of L from GeCl2L as a neutral molecule, in the gas"], "method": {"program": "The DFT code, in Gaussian basis sets, with all electrons and scalar relativity (X2C).", "structures": "Shapes, conformers and spins were searched with the learned potential OrbMol-v2. The lowest few of each spin were then relaxed in PBE0-D3(BJ), which also gave the harmonic vibrations. That used x2c-TZVPPall on C and H, and the energies' basis on other atoms.", "energies": "Single points on those structures, each with a search for lower electronic states, in x2c-TZVPPall (quadruple zeta from K on) with added diffuse functions, and with no counterpoise correction. Open shells are unrestricted, and so is a singlet where that lowers it. Each species has the spin that is lowest in ωB97M-V, which is the main method. ωB97M(2) is a double hybrid.", "CCSD(T)": "On restricted Hartree–Fock orbitals, in x2c-TZVPPall, plus MP2's change on going to x2c-QZVPPall with added diffuse functions. Hf to Hg instead have cc-pwCVTZ-PP and cc-pwCVQZ-PP, with core potentials. The valence is correlated, with any shells just under it, and the rest is frozen. It isn't extrapolated to a complete basis.", "thermal_terms": "An ideal gas at 1 bar, of rigid rotors with PBE0-D3(BJ)'s unscaled harmonic vibrations. The entropy of modes under about 100 cm⁻¹ is damped by Grimme's formula. Only one conformer counts, so entropies and free energies of floppy molecules are rough. All the methods share these terms, and the spin–orbit shift.", "charges_and_bond_orders": "Intrinsic charges and spin populations come from the DFT code's own form of intrinsic atomic orbitals, and bond orders are Wiberg–Mayer indices in similar orbitals.", "spin_orbit_coupling": "Only degenerate radicals' first-order lowering is counted, from their PBE0 orbitals, or for a free atom from the DFT code's built-in PBE atom."}, "check_against_measurements": "This reaction counts as unchecked, as the check had too few cases like it. On 25 measured binding enthalpies of neutral ligands (mostly CO on transition metals, and amines and ethers on group 13), ωB97M-V is off by a mean of 13 kJ/mol (12%), and misses the marks that were set beforehand.", "check_of_the_search": "Of 139 random reactions that were searched again, with 2.5 times the effort and other random starts, 0 of 263 species and 2 of 32 saddles came out over 4 kJ/mol lower. The largest fall in a barrier was 41 kJ/mol (13%). The reaction enthalpies moved by a mean of 0.1 kJ/mol (0.04%). That leaves out 1 whose repeat hadn't ended.", "products_less_reactants": {"enthalpy_at_298_K_kJ_per_mol": {"ωB97M-V": 78.1, "PBE0-D3(BJ)": 74.2, "r²SCAN-D4": 77.7, "ωB97M(2)": 79.4, "CCSD(T)": 77.0}, "agreement": "The 5 values agree on its sign. They span 5 kJ/mol, or 7% of ωB97M-V's.", "its_parts_kJ_per_mol": {"ωB97M-V electronic energy": 85.1, "spin–orbit shift": 0.0, "PBE0-D3(BJ) zero-point energy": -6.5, "heating to 298 K": -0.6}, "PBE0-D3(BJ)_entropy_at_298_K_J_per_mol_K": 165, "ωB97M-V_Gibbs_energy_at_1_bar_kJ_per_mol": {"298 K": 29, "500 K": -6, "700 K": -39}, "D3(BJ)_dispersion's_part_of_PBE0's_value_kJ_per_mol": 17.0}, "the_broken_bond_in_PBE0-D3(BJ)": {"ligand": "thf", "distances_Å": {"Ge–O": 2.157}, "bond_order": 0.37, "relaxed_force_constant_N_per_m": 58, "ligand's_intrinsic_charge_e": 0.2, "ligand's_Bader_charge_e": 0.07, "electronic_energy_to_part_the_unrelaxed_fragments_kJ_per_mol": 90, "their_relaxation_afterwards_kJ_per_mol": {"the rest": -4, "the ligand": -4}}, "ceilings_on_the_rate": {"method": "A rough ceiling, as no path was searched: the equilibrium constant, times the rate at which the two products would rejoin if every collision of hard spheres 5 Å across did so, and at most kT/h. A barrier to rejoining, a change of spin or the need to line up makes the real rate lower, perhaps by powers of ten. It's the forward rate alone, in the high-pressure limit, so a small molecule at a reactor's pressure can be far slower, and a surface far faster. The rates aren't checked against measurements, and an error of 10 kJ/mol changes one 8-fold at 300 °C. The methods share their entropies, whose error can be tenfold too, and isn't in the spread.", "200 °C": {"log10_of_the_rate_per_s": {"ωB97M-V": 9.9, "PBE0-D3(BJ)": 10.3, "r²SCAN-D4": 9.9, "ωB97M(2)": 9.7, "CCSD(T)": 10.0}, "spread_across_methods_in_powers_of_ten": 0.6, "in_ωB97M-V": {"set_by": "the products' parting", "ΔH_kJ_per_mol": 75, "log10_of_the_prefactor_of_exp(−ΔH/RT)_per_s": 18.2}}, "300 °C": {"log10_of_the_rate_per_s": {"ωB97M-V": 11.3, "PBE0-D3(BJ)": 11.7, "r²SCAN-D4": 11.4, "ωB97M(2)": 11.2, "CCSD(T)": 11.4}, "spread_across_methods_in_powers_of_ten": 0.5, "in_ωB97M-V": {"set_by": "the products' parting", "ΔH_kJ_per_mol": 74, "log10_of_the_prefactor_of_exp(−ΔH/RT)_per_s": 18.1}}, "400 °C": {"log10_of_the_rate_per_s": {"ωB97M-V": 12.4, "PBE0-D3(BJ)": 12.7, "r²SCAN-D4": 12.4, "ωB97M(2)": 12.3, "CCSD(T)": 12.4}, "spread_across_methods_in_powers_of_ten": 0.4, "in_ωB97M-V": {"set_by": "the products' parting", "ΔH_kJ_per_mol": 72, "log10_of_the_prefactor_of_exp(−ΔH/RT)_per_s": 18.0}}}, "species": [{"species": "GeCl2(thf)", "name": "dichloro(tetrahydrofuran)germanium", "formula": "C4H8Cl2GeO", "spin": "singlet", "starts_relaxed": {"by the learned potential": 40, "by DFT, until clearly higher": 3}, "in_PBE0-D3(BJ)": {"bonds_to_the_centre": [{"ligand": "Cl", "count": 1, "distances_Å": {"Ge–Cl": 2.224}, "bond_order": 0.9, "relaxed_force_constant_N_per_m": 175, "ligand's_intrinsic_charge_e": -0.38}, {"ligand": "Cl", "count": 1, "distances_Å": {"Ge–Cl": 2.25}, "bond_order": 0.86, "relaxed_force_constant_N_per_m": 156, "ligand's_intrinsic_charge_e": -0.4}, {"ligand": "thf", "count": 1, "distances_Å": {"Ge–O": 2.157}, "bond_order": 0.37, "relaxed_force_constant_N_per_m": 58, "ligand's_intrinsic_charge_e": 0.2}], "angles_degrees": {"Cl–Ge–Cl": [99], "Cl–Ge–O": [90, 92]}, "centre's_charge_e": {"intrinsic": 0.58, "Bader": 1.17}, "dipole_moment_D": 5.56, "highest_filled_level_eV": -7.19, "orbital_gap_eV": 6.3, "zero_point_energy_kJ_per_mol": 319.4, "entropy_at_298_K_J_per_mol_K": 427, "strongest_harmonic_infrared_bands_[cm⁻¹,km/mol]": [[336, 96], [369, 47], [886, 57], [1063, 75], [3068, 49]], "atoms_Å": "Ge 0.000 0.000 0.000; Cl -0.696 0.941 1.892; Cl 0.143 1.840 -1.288; C 3.909 1.686 0.769; C 3.840 1.168 -0.661; C 2.986 -0.070 -0.503; O 2.066 0.239 0.572; C 2.503 1.437 1.271; H 4.635 1.115 1.351; H 4.175 2.741 0.830; H 4.816 0.941 -1.088; H 3.332 1.888 -1.304; H 3.568 -0.942 -0.197; H 2.403 -0.317 -1.391; H 2.427 1.235 2.336; H 1.823 2.247 1.003"}}, {"species": "GeCl2", "name": "germanium dichloride", "formula": "Cl2Ge", "spin": "singlet", "spins_tried": ["singlet", "triplet"], "starts_relaxed": {"by the learned potential": 14, "by DFT, until clearly higher": 7}, "in_PBE0-D3(BJ)": {"bonds_to_the_centre": [{"ligand": "Cl", "count": 2, "distances_Å": {"Ge–Cl": 2.182}, "bond_order": 1.04, "relaxed_force_constant_N_per_m": 213, "ligand's_intrinsic_charge_e": -0.31}], "angles_degrees": {"Cl–Ge–Cl": [100]}, "centre's_charge_e": {"intrinsic": 0.61, "Bader": 1.14}, "dipole_moment_D": 2.1, "highest_filled_level_eV": -8.22, "orbital_gap_eV": 5.13, "zero_point_energy_kJ_per_mol": 5.6, "entropy_at_298_K_J_per_mol_K": 296, "strongest_harmonic_infrared_bands_[cm⁻¹,km/mol]": [[155, 2], [380, 124], [403, 49]], "atoms_Å": "Ge 0.000 0.000 0.000; Cl 1.237 0.302 -1.771; Cl 1.312 -1.291 1.171"}}, {"species": "THF", "name": "tetrahydrofuran", "formula": "C4H8O", "smiles": "C1CCOC1", "spin": "singlet"}], "run_times": ["search over shapes, conformers and spins, with the learned potential OrbMol-v2, 3 runs (3 to 16 atoms): 15 to 98 s each on 4 vCPUs (AMD EPYC).", "PBE0-D3(BJ) relaxations and vibrations, in the DFT code (16 atoms): 292 s on 8 vCPUs (AMD EPYC).", "single points in four functionals, with PBE0's charges and bond orders, in the DFT code (16 atoms): 123 s on 8 vCPUs (AMD EPYC).", "PBE0-D3(BJ) relaxations and vibrations, in the DFT code, 2 runs (3 to 13 atoms): 22 to 89 s each on 4 vCPUs (AMD EPYC).", "single points in four functionals, with PBE0's charges and bond orders, in the DFT code, 2 runs (3 to 13 atoms): 13 to 46 s each on 4 vCPUs (AMD EPYC).", "CCSD(T) in a triple-zeta basis, and MP2 in a quadruple-zeta one, in the DFT code, 2 runs (13 to 16 atoms): 18 to 362 s each on 16 vCPUs (AMD EPYC).", "CCSD(T) in a triple-zeta basis, and MP2 in a quadruple-zeta one, in the DFT code (3 atoms): 6 s on 4 vCPUs (AMD EPYC).", "PBE0-D3(BJ) single points of the two unrelaxed fragments, in the DFT code (3 atoms): 9 s on 4 vCPUs (AMD EPYC)."]}